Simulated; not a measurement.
{"formula": "WNi4Ru", "space_group": "Cmmm", "property": "orbital make-up of the electronic states", "method": {"name": "r²SCAN, with Löwdin's projections of the states", "program": "our DFT code", "known_error": "In our tests on 61 crystals, our DFT code and VASP agreed within 0.05 eV on a centre and 1 point on a share nine times in ten, but another choice of orbitals often changes a share by 10 to 60% of itself, and typically moves a centre by 0.1 eV, or by 0.3 for an early metal's d and 0.7 for a metal's p."}, "notes": ["Our DFT code projects the states on free atoms' orbitals, made orthogonal by Löwdin's method, and our own script averages over energy, so counts and shares are approximate.", "A shell's centre is the mean energy of the middle 80% of its filled states, over all its element's atoms, and its marks are the means around their 10% and 90% points. Its count includes its share of the bonds, so a formally empty shell has one too.", "Energies are from the Fermi level, and states are counted down to −12 eV, or −17 for W 5d. A shell may have gaps between its marks, so its centre is a mean and needn't be a level. Weight in a distant band can pull a mark far out, and the centre too.", "Densities of states are of both spins, and are converged to about 5%, except beside narrow peaks and in dips. Those at the Fermi level are averaged over about 0.1 eV, so beside a steep edge they take in its tail.", "The rest of the states lies in shells that aren't named, such as most elements' outer s, or in no orbital, as between the atoms. Most metals' empty p shells aren't projected on, so their neighbours' counts and shares take in part of that weight.", "These states are calculated without spin–orbit coupling, which would split W 5d."], "values": {"filled_shells": {"W 5d": {"electrons_per_atom": 4.9, "centre_eV": -3.81, "lower_mark_eV": -5.9, "upper_mark_eV": -1.3}, "Ni 3d": {"electrons_per_atom": 8.8, "centre_eV": -2.11, "lower_mark_eV": -4.1, "upper_mark_eV": -0.6}, "Ru 4d": {"electrons_per_atom": 7.4, "centre_eV": -3.45, "lower_mark_eV": -5.8, "upper_mark_eV": -0.8}}, "states_at_the_fermi_level_per_eV_per_atom": 0.92, "mean_states_per_eV_per_atom_in_ranges_from_the_fermi_level": {"−1.5 to 0 eV": 1.58, "−0.3 to 0 eV": 1.01, "0 to 0.3 eV": 0.88, "0 to 1.5 eV": 0.76}, "shares_at_the_fermi_level_percent": {"Ni 3d": 64, "Ru 4d": 17, "W 5d": 11, "the rest": 8}, "states_at_the_fermi_level_per_eV_per_atom_of_its_element": {"W 5d": 0.61, "Ni 3d": 0.88, "Ru 4d": 0.94}}, "structure": {"cell": {"a": 3.67, "b": 10.516, "c": 3.675}, "sites": [["W", "2a", 0, 0, 0], ["Ni", "4i", 0, 0.3308, 0], ["Ni", "4j", 0, 0.1711, 0.5], ["Ru", "2c", 0.5, 0, 0.5]], "relaxed_in": "r²SCAN", "starting_structure": "a calculated one from the Alexandria database"}, "ground_state": {"method": "r²SCAN", "program": "our DFT code", "energy_above_hull_meV_per_atom": 63, "magnetic_order": "none"}, "notes_on_the_results": {"notes": ["Within 1.5 eV of the Fermi level the density of states, per eV and atom and averaged over about 0.1 eV, is highest (2.28) at −1.10 eV. Within 1.5 eV of the Fermi level it is lowest (0.62) at +0.75 eV."]}, "run_times": {"this_property": ["Our DFT code, r²SCAN single point with density of states (6 atoms, 10×10×10 k-mesh, 6,498-point k-mesh for the density of states): 25 s on 16 vCPUs (AMD EPYC)."]}}